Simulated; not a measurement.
{"formula": "Zn2Ge2AsP3", "space_group": "C2", "property": "Raman spectrum", "method": {"name": "harmonic modes at Γ, from force constants, Born charges and Raman tensors by perturbation theory in r²SCAN, with Placzek's formula for a powder's areas at 532 nm and 300 K, off resonance", "program": "The DFT code, with our own scripts for the modes, their symmetries and their areas", "known_error": "In our tests on 40 insulators, half of 110 measured Raman lines were met within 1.4%, and nine in ten within 7%; the line of largest area was the one that is measured strongest in 8 of 10 crystals (whose spectra we took from memory), and no efficiency was set against a measured one."}, "notes": ["Strongest means of largest area. Widths aren't calculated, and a narrow line may stand taller.", "Stability away from Γ wasn't calculated.", "The remaining notes are on the crystal's structure and ground state.", "The gap in r²SCAN is typically 20 to 30% too narrow, by our tests."], "caution": "Some of these results are doubtful; see the notes after them.", "structure": {"cell": {"a": 12.142, "b": 5.493, "c": 5.511, "beta": 116.76}, "sites": [["Zn", "4c", 0.1291, 0, 0.8699], ["Ge", "4c", 0.1263, 0.5134, 0.381], ["As", "2a", 0, 0.2564, 0], ["P", "2b", 0, 0.7553, 0.5], ["P", "4c", 0.2501, 0.2594, 0.7441]], "relaxed_in": "r²SCAN", "starting_structure": "a calculated one from the Open Quantum Materials Database"}, "values": {"lines_allowed_by_symmetry": 21, "strongest_line_cm-1": 254, "strongest_line_percent_of_area": 23, "strongest_line_efficiency_1e-9_per_cm_per_sr": 2300, "total_efficiency_1e-9_per_cm_per_sr": 10000, "lines": [{"frequency_cm-1": 93, "symmetry": "B", "area_percent_of_strongest": 5, "kinetic_energy_and_motion": "Zn 54%, Ge 19%"}, {"frequency_cm-1": 94, "symmetry": "A", "area_percent_of_strongest": 6, "kinetic_energy_and_motion": "Zn 56%, Ge 17%"}, {"frequency_cm-1": 118, "symmetry": "B", "area_percent_of_strongest": 6, "kinetic_energy_and_motion": "Zn 52%, Ge 31%"}, {"frequency_cm-1": 121, "symmetry": "A", "area_percent_of_strongest": 15, "kinetic_energy_and_motion": "Zn 63%, Ge 23%"}, {"frequency_cm-1": 131, "symmetry": "B", "area_percent_of_strongest": 36, "kinetic_energy_and_motion": "Ge 46%, Zn 22%, As 21%"}, {"frequency_cm-1": 142, "symmetry": "A", "area_percent_of_strongest": 35, "kinetic_energy_and_motion": "Ge 53%, Zn 29%, P 18%"}, {"frequency_cm-1": 196, "symmetry": "A", "area_percent_of_strongest": 12, "kinetic_energy_and_motion": "Zn 63%, Ge 27%"}, {"frequency_cm-1": 200, "symmetry": "B", "area_percent_of_strongest": 5, "kinetic_energy_and_motion": "Zn 53%, Ge 43%"}, {"frequency_cm-1": 234, "symmetry": "B", "area_percent_of_strongest": "<1", "kinetic_energy_and_motion": "As 65%, Zn 32%"}, {"frequency_cm-1": 238, "symmetry": "A", "area_percent_of_strongest": 11, "kinetic_energy_and_motion": "Ge 51%, Zn 33%"}, {"frequency_cm-1": 254, "symmetry": "A", "area_percent_of_strongest": 100, "kinetic_energy_and_motion": "Ge 46%, As 41%"}, {"frequency_cm-1": 261, "symmetry": "B", "area_percent_of_strongest": 19, "kinetic_energy_and_motion": "As 55%, Ge 35%"}, {"frequency_cm-1": 323, "symmetry": "A", "area_percent_of_strongest": 13, "kinetic_energy_and_motion": "P 81%, Zn 19%; stretches Zn–P"}, {"frequency_cm-1": 325, "symmetry": "B", "area_percent_of_strongest": 6, "kinetic_energy_and_motion": "P 90%; stretches Zn–P"}, {"frequency_cm-1": 336, "symmetry": "A", "area_percent_of_strongest": 62, "kinetic_energy_and_motion": "P 83%; stretches Ge–P and Zn–P"}, {"frequency_cm-1": 337, "symmetry": "B", "area_percent_of_strongest": 18, "kinetic_energy_and_motion": "P 76%, Zn 18%; stretches Zn–P"}, {"frequency_cm-1": 356, "symmetry": "B", "area_percent_of_strongest": 8, "kinetic_energy_and_motion": "P 72%, Ge 23%; stretches Ge–P and Zn–P"}, {"frequency_cm-1": 361, "symmetry": "B", "area_percent_of_strongest": 20, "kinetic_energy_and_motion": "P 91%; stretches Ge–P"}, {"frequency_cm-1": 367, "symmetry": "A", "area_percent_of_strongest": 23, "kinetic_energy_and_motion": "P 76%, Ge 23%; stretches Ge–P"}, {"frequency_cm-1": 374, "symmetry": "A", "area_percent_of_strongest": 18, "kinetic_energy_and_motion": "P 81%; stretches Ge–P and Zn–P"}, {"frequency_cm-1": 383, "symmetry": "B", "area_percent_of_strongest": 26, "kinetic_energy_and_motion": "P 79%, Ge 20%; stretches Ge–P"}], "optical_modes_by_where_symmetry_allows_them": {"Raman and infrared": "10A + 11B"}, "mean_electronic_permittivity": 11.15}, "ground_state": {"method": "r²SCAN", "program": "dft", "energy_above_hull_meV_per_atom": 4, "magnetic_order": "none"}, "notes_on_the_results": {"notes": ["With a least direct gap of only 1.52 eV in r²SCAN, the Raman strengths are rough, and in our test a gap of 1.2 eV gave ZnO the wrong strongest line. They grow fast as a gap narrows, so any error in the gap shows in them, and a laser of 2.33 eV that is near the real gap, or above it, gives other strengths, by resonance.", "Polar modes are given at their transverse frequencies, with only the Raman area that is scattered within about 15 cm⁻¹ of those. Their longitudinal and oblique waves scatter at other frequencies, up to 393 cm⁻¹, and are left out of the lines, the total and the shares."]}, "run_times": {"this_property": ["r²SCAN DFPT Γ-point phonons, permittivity and Born charges with their ground state (8 atoms, 96 k-points, 384-point k-mesh for the density and further k-points of its own for the field's response): 97 s on 16 vCPUs (AMD EPYC).", "r²SCAN DFPT Raman tensors and χ⁽²⁾ with their ground state (8 atoms, 100 k-points, 12×12×12 k-mesh for the density and further k-points of its own for the field's response): 14 min on 16 vCPUs (AMD EPYC).", "Together these used 4.2 vCPU-hours."]}}